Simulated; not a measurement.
{"subject": "A step of wet etching: the Si–Ge bond of Si(GeH₃)(OH)₂–GeH₃, attacked in water by F⁻, with 6 further water molecules", "context": "The cluster is a free molecule that stands for one site of SiGe, with no lattice to hold it. The etchant is met in ammonium fluoride and buffered HF. Clusters and etchants are crossed systematically, so this needn't be a workable etch, and one step's rate isn't a film's etch rate.", "cluster_smiles": "O[Si:1](O)([GeH3])[GeH3:2]", "etchant_smiles": "[F-:3]", "numbered_atoms": "1 is the centre, 2 leaves it, and 3 or an atom like it attacks. Protons on N, O, S and halogens are free to move, so the names are of the starting forms.", "total_charge": -1, "method": {"search": "A learned potential (OrbMol-v2), with a correction for the solvent that we fitted to DFT, searched at random for the complexes, intermediates and saddles, with protons passing directly or by way of the other molecules. It kept only paths on which the named etchant breaks the named bond, though a water may bind the centre too, and which leave the cluster's other bonds whole. So an attack by another of the molecules, on another bond or on a capping group may be faster. Most of that search ran on a quicker network that we taught to copy the potential, which then refined the lowest. All structures are closed shells, so no path by way of radicals, or of the solid's own electrons and holes, was searched.", "structures_and_vibrations": "B3LYP-D4 in PySCF, in a C-PCM continuum of water with SMD's radii (but at least 2 Å for metals), then converged the lowest candidates, followed each saddle downhill to both its ends by relaxations in short steps, and gave the vibrations, by differences of its forces. Its basis is def2-SVP on H to F, and def2-TZVP on heavier atoms without the main groups' f functions, with diffuse functions on N, chalcogens and halogens. Every structure, vibration and energy here is from DFT or beyond. ", "energies": "Final energies are single points by PySCF, in the def2-TZVPD basis with density fitting, in SMD's continuum of water at 25 °C, with SMD18's radii for Br and I and at least 2 Å for each metal. Elements past Kr have def2's scalar-relativistic core potentials, and there is no other relativity, no spin–orbit coupling and no counterpoise correction. The second continuum is C-PCM, with 1.2 times the van der Waals radii (1.32 Å for H, and at least 2.4 Å for metals) and no surface tensions. The values in a vacuum are on the same structures. There most ions with two or more negative charges don't bind their last electrons, which only the basis holds in. CCSD(T) is a composite estimate of its basis limit in a vacuum, with ωB97M-V's solvation energy added: Hartree–Fock in quadruple zeta, MP2's correlation extrapolated from triple and quadruple zeta (both by PySCF), and Psi4's DLPNO-CCSD(T) less its local MP2 in triple zeta, with its normal cut-offs, but for a tight one on pairs and looser ones on triples. The bases are jun-cc-pV(n+d)Z for H, B to F and Al to Cl, cc-pwCVnZ for the d block, and aug-cc-pwCVnZ less its highest diffuse shell for the heavier p block, with core potentials from Cu on. The d block's outer cores and the heavier p block's d shells are correlated, and other cores are frozen. On 14 small reactions of ours, the local approximation was 0.014 eV (0.6% of their mean size) from canonical CCSD(T) on average, and at most 0.04 eV (3%), and bound every complex a little too weakly.", "charges_and_bond_orders": "Charges, Wiberg's bond orders (both in intrinsic atomic orbitals) and frontier levels are ωB97M-V's in SMD. Atoms are numbered by their lines in that point's own structure, and angles are in degrees.", "free_energies": "A free energy adds to each method's energy the zero-point and thermal terms of a rigid rotor and harmonic oscillator, with Grimme's free-rotor entropy for soft modes, at 1 mol/L. Each state is the lowest arrangement that was found for it, with no symmetry number or entropy of conformers, so values are for one bond. Changes of conformer and of hydrogen bonds, the moves of protons away from an intermediate's centre or within the reactants' and products' complexes, and a metal's uptake of water are all taken to be fast.", "barriers_and_rates": "The barrier is the largest rise in free energy along the path, from the separate reactants, their complex, or any intermediate that is reached before that rise's top. B3LYP-D4, with estimated thermal terms, judges which minima off the path are so reached. But where such a minimum seemed deep enough to raise the barrier, and its way in lay within about 30 kJ/mol of that top, ωB97M-V at 25 °C settles it for all methods. Every method's barrier is along the path that is lowest by ωB97M-V, which needn't be its own lowest. Rates are Eyring's, with no tunnelling or recrossing. The continuum is that of pure water at 25 °C at every temperature, which is a rough stand-in for a hot or concentrated bath, and its own entropy is counted in the energy. Bringing molecules together costs a gas's entropy here, so a barrier from the separate reactants probably grows too fast with temperature, by roughly 15 kJ/mol in 100 K, and these rates give no reliable activation energy."}, "known_errors": "These calculations missed their check against measurements, in every method. On 31 measured rates of molecules in water, ωB97M-V's barriers are 13 kJ/mol (17%) off on average, which is over a hundredfold in rate. It orders 49 of 53 clearly different pairs of molecules' rates rightly, but its differences are about as far off as the measured ones are large. Against 19 etch rates of Si, Ge and their compounds, each taken as one site's barrier, it's 27 kJ/mol (30%) off, and orders only 16 of 21 clear pairs rightly, so it doesn't predict selectivities. Its 22 activation energies are 30 kJ/mol (51%) too low on average. No molecule tested an oxidation, fluoride's attack on Si, or any bond of Si or Ge but Si–O, and nothing tested HfO₂, ZrO₂, a low-k film or any III–V compound but AlN. For bonds of Ge, ωB97M-V rightly makes SiGe slower than Si in TMAH, but with a barrier 40 kJ/mol (46%) too high. That of Ge in H₂O₂ is 57 (83%) too high, which wrongly makes it slower than Si there, though it really etches far faster. In our own tests, three new searches in place of the one, with an earlier and less thorough way of following them up, moved 102 barriers by 4 kJ/mol (6%) on average, 13 of them by over 10, and by at most 26. Converging and vibrating the structures again in a triple-zeta basis on every atom moved 21 smaller cases' barriers by 1.2 kJ/mol (1.4%) on average, and by at most 4. The forces leave out the grid's response. Adding it, on a finer grid, moved 34 structures' free energies by 0.3 kJ/mol on average (0.4% of a typical barrier), and by at most 3.", "separate_reactants": {"about": "The zero of every level is the cluster alone at 1 mol/L, and the etchant together with its waters at 1 mol/L, each in the continuum. The etchant's waters are arranged as in a further search, for forms with fewer hydrogen bonds, whose softer vibrations lower the free energy. ", "cluster": {"centre": "Si2", "centre's_charge": 1.14, "centre's_neighbours": [{"atoms": "Si2–Ge5", "group": "GeH₃, which leaves", "length_ang": 2.399, "bond_order": 0.91, "charge": 0.15}, {"atoms": "Si2–O1", "group": "OH", "length_ang": 1.664, "bond_order": 0.75, "charge": -0.91, "hydrogen_bonds_accepted": 0, "angle_from_the_leaving_atom": 110}, {"atoms": "Si2–O3", "group": "OH", "length_ang": 1.664, "bond_order": 0.75, "charge": -0.91, "hydrogen_bonds_accepted": 0, "angle_from_the_leaving_atom": 110}, {"atoms": "Si2–Ge4", "group": "GeH₃", "length_ang": 2.386, "bond_order": 0.94, "charge": 0.19, "angle_from_the_leaving_atom": 115}], "highest_filled_eV": -9.09, "lowest_empty_eV": 0.843}, "etchant_with_its_waters": {"molecules": "F⁻ + 6 H₂O", "highest_filled_eV": -11.14, "imaginary_modes_counted_as_real_per_cm": ["4i"]}}, "mechanism": "associative: the centre takes a new group, and the bond breaks afterwards", "lowest_path_found": [{"point": "the reactants' complex", "molecules": "Ge₂SiH₈O₂ + F⁻ + 6 H₂O", "free_energy_at_25_C_kJ_per_mol": {"ωB97M-V": 24.7, "PBE0-D3(BJ)": 11.7, "r²SCAN-D4": 10.4, "LC-ωPBE-D3(BJ)": 27.9, "ωB97M-V in C-PCM": 9.6}, "energy_without_thermal_terms_by_ωB97M-V_kJ_per_mol": -68.7, "centre": "Si2", "centre's_charge": 1.13, "centre's_neighbours": [{"atoms": "Si2–Ge5", "group": "GeH₃, which leaves", "length_ang": 2.403, "bond_order": 0.9, "charge": 0.15}, {"atoms": "Si2–O1", "group": "OH", "length_ang": 1.656, "bond_order": 0.76, "charge": -0.91, "hydrogen_bonds_accepted": 1, "angle_from_the_leaving_atom": 110}, {"atoms": "Si2–O3", "group": "OH", "length_ang": 1.65, "bond_order": 0.78, "charge": -0.91, "hydrogen_bonds_accepted": 1, "angle_from_the_leaving_atom": 111}, {"atoms": "Si2–Ge4", "group": "GeH₃", "length_ang": 2.39, "bond_order": 0.94, "charge": 0.18, "angle_from_the_leaving_atom": 113}]}, {"point": "saddle 1", "what": "Between the two ends of its descents, Si2–F6 forms.", "unstable_mode_per_cm": "138i", "that_mode_mostly_changes": ["Si2–F6"], "free_energy_at_25_C_kJ_per_mol": {"ωB97M-V": 47.8, "PBE0-D3(BJ)": 49.3, "r²SCAN-D4": 40.2, "LC-ωPBE-D3(BJ)": 59.9, "ωB97M-V in C-PCM": 32.0}, "energy_without_thermal_terms_by_ωB97M-V_kJ_per_mol": -46.3, "centre": "Si2", "centre's_charge": 1.19, "centre's_neighbours": [{"atoms": "Si2–Ge5", "group": "GeH₃, which leaves", "length_ang": 2.391, "bond_order": 0.9, "charge": 0.16}, {"atoms": "Si2–O1", "group": "OH", "length_ang": 1.665, "bond_order": 0.74, "charge": -0.88, "hydrogen_bonds_accepted": 1, "angle_from_the_leaving_atom": 116}, {"atoms": "Si2–O3", "group": "OH", "length_ang": 1.684, "bond_order": 0.71, "charge": -0.88, "hydrogen_bonds_accepted": 1, "angle_from_the_leaving_atom": 118}, {"atoms": "Si2–Ge4", "group": "GeH₃", "length_ang": 2.425, "bond_order": 0.85, "charge": 0.09, "angle_from_the_leaving_atom": 105}, {"atoms": "Si2–F6", "group": "F", "length_ang": 2.183, "bond_order": 0.2, "charge": -0.66, "hydrogen_bonds_accepted": 2, "angle_from_the_leaving_atom": 79}]}, {"point": "intermediate 1", "what": "an adduct", "molecules": "Ge₂SiH₈O₂F⁻ + 6 H₂O", "free_energy_at_25_C_kJ_per_mol": {"ωB97M-V": 32.1, "PBE0-D3(BJ)": 32.7, "r²SCAN-D4": 24.8, "LC-ωPBE-D3(BJ)": 48.3, "ωB97M-V in C-PCM": 11.0}, "energy_without_thermal_terms_by_ωB97M-V_kJ_per_mol": -61.8, "centre": "Si2", "centre's_charge": 1.3, "centre's_neighbours": [{"atoms": "Si2–Ge5", "group": "GeH₃, which leaves", "length_ang": 2.421, "bond_order": 0.85, "charge": 0.11}, {"atoms": "Si2–O1", "group": "OH", "length_ang": 1.683, "bond_order": 0.7, "charge": -0.89, "hydrogen_bonds_accepted": 1, "angle_from_the_leaving_atom": 120}, {"atoms": "Si2–O3", "group": "OH", "length_ang": 1.708, "bond_order": 0.66, "charge": -0.88, "hydrogen_bonds_accepted": 1, "angle_from_the_leaving_atom": 121}, {"atoms": "Si2–Ge4", "group": "GeH₃", "length_ang": 2.493, "bond_order": 0.75, "charge": 0.01, "angle_from_the_leaving_atom": 95}, {"atoms": "Si2–F6", "group": "F", "length_ang": 1.794, "bond_order": 0.41, "charge": -0.63, "hydrogen_bonds_accepted": 1, "angle_from_the_leaving_atom": 86}]}, {"point": "saddle 2", "what": "Between the two ends of its descents, Si2–Ge5 breaks.", "unstable_mode_per_cm": "94i", "that_mode_mostly_changes": ["Si2–Ge5"], "free_energy_at_25_C_kJ_per_mol": {"ωB97M-V": 42.5, "PBE0-D3(BJ)": 42.3, "r²SCAN-D4": 35.8, "LC-ωPBE-D3(BJ)": 66.8, "ωB97M-V in C-PCM": 22.4}, "energy_without_thermal_terms_by_ωB97M-V_kJ_per_mol": -45.5, "centre": "Si2", "centre's_charge": 1.48, "centre's_neighbours": [{"atoms": "Si2–Ge5", "group": "GeH₃, which leaves", "length_ang": 3.006, "bond_order": 0.34, "charge": -0.26}, {"atoms": "Si2–O1", "group": "OH", "length_ang": 1.657, "bond_order": 0.73, "charge": -0.89, "hydrogen_bonds_accepted": 1, "angle_from_the_leaving_atom": 89}, {"atoms": "Si2–O3", "group": "OH", "length_ang": 1.66, "bond_order": 0.73, "charge": -0.89, "hydrogen_bonds_accepted": 1, "angle_from_the_leaving_atom": 82}, {"atoms": "Si2–Ge4", "group": "GeH₃", "length_ang": 2.377, "bond_order": 0.91, "charge": 0.15, "angle_from_the_leaving_atom": 80}, {"atoms": "Si2–F6", "group": "F", "length_ang": 1.685, "bond_order": 0.52, "charge": -0.64, "hydrogen_bonds_accepted": 0, "angle_from_the_leaving_atom": 177}]}, {"point": "intermediate 2", "what": "an intermediate with the bond broken and a new group on the centre", "molecules": "GeSiH₅O₂F + GeH₃⁻ + 6 H₂O", "free_energy_at_25_C_kJ_per_mol": {"ωB97M-V": 19.8, "PBE0-D3(BJ)": 16.5, "r²SCAN-D4": 11.2, "LC-ωPBE-D3(BJ)": 46.0, "ωB97M-V in C-PCM": 0.3}, "energy_without_thermal_terms_by_ωB97M-V_kJ_per_mol": -64.5, "centre": "Si2", "centre's_charge": 1.6, "centre's_neighbours": [{"atoms": "Si2–Ge5", "group": "GeH₃, which leaves", "length_ang": 4.238, "bond_order": 0, "charge": -0.35}, {"atoms": "Si2–O1", "group": "OH", "length_ang": 1.639, "bond_order": 0.75, "charge": -0.9, "hydrogen_bonds_accepted": 1, "angle_from_the_leaving_atom": 45}, {"atoms": "Si2–O3", "group": "OH", "length_ang": 1.627, "bond_order": 0.8, "charge": -0.92, "hydrogen_bonds_accepted": 1, "angle_from_the_leaving_atom": 90}, {"atoms": "Si2–Ge4", "group": "GeH₃", "length_ang": 2.376, "bond_order": 0.91, "charge": 0.15, "angle_from_the_leaving_atom": 88}, {"atoms": "Si2–F6", "group": "F", "length_ang": 1.627, "bond_order": 0.61, "charge": -0.59, "hydrogen_bonds_accepted": 0, "angle_from_the_leaving_atom": 147}]}, {"point": "saddle 3", "what": "Between the two ends of its descents, H14 moves from O3 to Ge5.", "unstable_mode_per_cm": "1213i", "that_mode_mostly_changes": ["O3–H14", "Ge5–H14"], "free_energy_at_25_C_kJ_per_mol": {"ωB97M-V": 27.2, "PBE0-D3(BJ)": 22.4, "r²SCAN-D4": 6.9, "LC-ωPBE-D3(BJ)": 48.2, "ωB97M-V in C-PCM": 4.8}, "energy_without_thermal_terms_by_ωB97M-V_kJ_per_mol": -46.0, "centre": "Si2", "centre's_charge": 1.59, "centre's_neighbours": [{"atoms": "Si2–Ge5", "group": "GeH₃, which leaves", "length_ang": 4.151, "bond_order": 0, "charge": -0.15}, {"atoms": "Si2–O1", "group": "OH", "length_ang": 1.644, "bond_order": 0.76, "charge": -0.91, "hydrogen_bonds_accepted": 1, "angle_from_the_leaving_atom": 149}, {"atoms": "Si2–O3", "group": "OH", "length_ang": 1.614, "bond_order": 0.84, "charge": -0.95, "hydrogen_bonds_accepted": 2, "angle_from_the_leaving_atom": 40}, {"atoms": "Si2–Ge4", "group": "GeH₃", "length_ang": 2.381, "bond_order": 0.89, "charge": 0.13, "angle_from_the_leaving_atom": 78}, {"atoms": "Si2–F6", "group": "F", "length_ang": 1.633, "bond_order": 0.59, "charge": -0.6, "hydrogen_bonds_accepted": 0, "angle_from_the_leaving_atom": 103}], "other_changing_bonds": [{"atoms": "O3–H14", "length_ang": 1.23, "bond_order": 0.39}, {"atoms": "Ge5–H14", "length_ang": 1.866, "bond_order": 0.53}], "other_imaginary_modes_counted_as_real_per_cm": ["30i"]}, {"point": "the products' complex", "molecules": "GeSiH₄O₂F⁻ + GeH₄ + 6 H₂O", "free_energy_at_25_C_kJ_per_mol": {"ωB97M-V": -55.9, "PBE0-D3(BJ)": -45.6, "r²SCAN-D4": -61.8, "LC-ωPBE-D3(BJ)": -40.4, "ωB97M-V in C-PCM": -72.5}, "energy_without_thermal_terms_by_ωB97M-V_kJ_per_mol": -137.8, "centre": "Si2", "centre's_charge": 1.57, "centre's_neighbours": [{"atoms": "Si2–Ge5", "group": "GeH₄, which leaves", "length_ang": 4.7, "bond_order": 0, "charge": 0.38}, {"atoms": "Si2–O1", "group": "O", "length_ang": 1.584, "bond_order": 1.0, "charge": -1.08, "hydrogen_bonds_accepted": 2}, {"atoms": "Si2–O3", "group": "OH", "length_ang": 1.654, "bond_order": 0.73, "charge": -0.92, "hydrogen_bonds_accepted": 1}, {"atoms": "Si2–Ge4", "group": "GeH₃", "length_ang": 2.384, "bond_order": 0.88, "charge": 0.11}, {"atoms": "Si2–F6", "group": "F", "length_ang": 1.649, "bond_order": 0.57, "charge": -0.61, "hydrogen_bonds_accepted": 0}]}], "barrier": {"at_25_C_kJ_per_mol": {"ωB97M-V": 47.8, "PBE0-D3(BJ)": 49.3, "r²SCAN-D4": 40.2, "LC-ωPBE-D3(BJ)": 66.8, "ωB97M-V in C-PCM": 32.0}, "range_over_the_methods_kJ_per_mol": 34.8, "that_range_as_percent_of_ωB97M-V's_barrier": 73, "by_ωB97M-V_it_runs": "from the separate reactants to saddle 1", "its_parts_by_ωB97M-V_kJ_per_mol": {"energy_in_a_vacuum": -161.9, "the_continuum": 115.6, "zero_point_energy": 21.0, "thermal_enthalpy": -10.6, "minus_T_times_entropy": 83.6}, "the_same_rise_by_the_structures'_B3LYP-D4_kJ_per_mol": 54.3}, "rates": [{"celsius": 25, "barrier_by_ωB97M-V_kJ_per_mol": 47.8, "log10_of_the_rate_per_second_with_1_mol_per_L_of_etchant": {"ωB97M-V": 4.4, "PBE0-D3(BJ)": 4.1, "r²SCAN-D4": 5.8, "LC-ωPBE-D3(BJ)": 1.1, "ωB97M-V in C-PCM": 7.2}, "log10_of_the_dilute_rate_constant_from_the_separate_reactants_by_ωB97M-V_L_per_mol_s": 4.4}, {"celsius": 80, "barrier_by_ωB97M-V_kJ_per_mol": 62.2, "log10_of_the_rate_per_second_with_1_mol_per_L_of_etchant": {"ωB97M-V": 3.7, "PBE0-D3(BJ)": 3.4, "r²SCAN-D4": 4.8, "LC-ωPBE-D3(BJ)": 0.9, "ωB97M-V in C-PCM": 6.0}}], "net_reaction": {"about": "That bond's reaction with the neutral reagent, between separate molecules in the continuum with no explicit water, each at 1 mol/L but for water, which is pure. Against eight measured equilibria, ωB97M-V's net reactions are 28 kJ/mol (109%) too favourable for the four in which HF replaces a borate's OH, and 6 (47%) off on average for the rest. Against the NBS tables (Wagman et al., J. Phys. Chem. Ref. Data 11, Suppl. 2, 1982), ωB97M-V in SMD hydrates a lone HF 14 kJ/mol (43%) too weakly, and a water 4 kJ/mol (16%) too strongly, which by itself makes the side with HF too high.", "smiles": "F + O[Si](O)([GeH3])[GeH3] >> O[Si](O)(F)[GeH3] + [GeH4]", "free_energy_at_25_C_kJ_per_mol": {"ωB97M-V": -146.1, "PBE0-D3(BJ)": -128.3, "r²SCAN-D4": -145.7, "LC-ωPBE-D3(BJ)": -135.7, "CCSD(T)": -141.7, "ωB97M-V in C-PCM": -146.4}, "energy_without_thermal_terms_by_ωB97M-V_kJ_per_mol": -138.9}, "starts_in_the_search": 9516, "series": ["Si–GeH₃, with OH or GeH₃ on the centre, in which what changes is the number of GeH₃ groups on the centre", "Si(GeH₃)–GeH₃, with H or OH on the centre, in which what changes is the number of OH groups on the centre", "Si(GeH₃)–GeH₃, with OH or F on the centre, in which what changes is the number of F groups on the centre", "M(OH)₂ with two M′H₃ groups, one of which leaves, in which what changes is the elements M and M′", "Si(GeH₃)(OH)₂–GeH₃ with each etchant"], "structures_ang": {"the separate cluster": ["O -1.335 -1.035 1.150", "Si -0.541 0.064 0.185", "O -1.574 1.255 -0.349", "Ge 1.015 1.164 1.622", "Ge 0.428 -1.064 -1.697", "H -1.884 -1.717 0.731", "H -2.167 1.060 -1.092", "H 0.290 1.842 2.804", "H 2.030 0.153 2.190", "H 1.793 2.245 0.845", "H 1.190 -0.071 -2.600", "H 1.421 -2.152 -1.238", "H -0.665 -1.744 -2.552"], "the reactants' complex": ["O 1.207 -0.973 -0.708", "Si 1.175 0.630 -1.121", "O 0.303 1.536 -0.053", "Ge 3.435 1.383 -0.933", "Ge 0.306 0.880 -3.347", "F -2.181 1.298 0.202", "O 0.627 1.073 2.696", "O 1.671 -1.438 2.049", "O -2.042 0.188 2.531", "O -2.971 -0.594 -1.372", "O -0.996 -2.357 2.128", "O -1.017 -2.384 -0.640", "H 0.354 -1.510 -0.748", "H -0.710 1.449 0.002", "H 3.563 2.875 -1.308", "H 3.952 1.215 0.514", "H 4.373 0.586 -1.864", "H 0.149 2.371 -3.720", "H -1.072 0.208 -3.546", "H 1.270 0.248 -4.377", "H -0.306 0.797 2.833", "H 0.629 1.347 1.752", "H 1.394 -0.550 2.377", "H 1.633 -1.336 1.074", "H -2.809 0.419 3.076", "H -2.181 0.632 1.645", "H -2.742 -0.315 -2.271", "H -2.691 0.168 -0.790", "H -0.038 -2.132 2.181", "H -1.445 -1.501 2.317", "H -1.094 -2.435 0.345", "H -1.748 -1.778 -0.921"], "saddle 1": ["O 0.786 -0.658 -0.445", "Si 0.773 0.950 -0.875", "O 0.529 2.116 0.315", "Ge 3.183 1.217 -0.951", "Ge 0.035 1.450 -3.094", "F -1.391 0.805 -0.624", "O 0.659 1.031 2.945", "O 1.445 -1.505 2.056", "O -1.929 0.291 1.965", "O -3.140 -0.813 -1.664", "O -1.259 -2.386 2.152", "O -1.183 -2.504 -0.633", "H -0.022 -1.228 -0.561", "H -0.416 2.308 0.438", "H 3.901 0.903 0.393", "H 3.864 0.289 -1.995", "H 3.650 2.651 -1.329", "H -0.865 2.706 -3.133", "H -0.781 0.284 -3.700", "H 1.215 1.719 -4.064", "H 1.033 0.140 2.764", "H 0.771 1.502 2.094", "H 2.321 -1.915 2.123", "H 1.344 -1.228 1.111", "H -1.769 0.469 1.006", "H -1.107 0.602 2.403", "H -2.524 -0.125 -1.295", "H -3.948 -0.741 -1.134", "H -0.289 -2.268 2.234", "H -1.592 -1.455 2.133", "H -1.314 -2.567 0.342", "H -1.980 -2.041 -0.976"], "intermediate 1": ["O 0.658 -0.970 -0.615", "Si 0.848 0.527 -1.360", "O 0.332 1.931 -0.535", "Ge 3.108 0.813 -0.349", "Ge 1.630 0.655 -3.648", "F -0.794 0.411 -2.074", "O -2.561 0.356 2.000", "O 0.904 -1.088 2.125", "O -1.529 -2.254 2.265", "O -3.132 0.072 -0.705", "O -0.038 1.562 2.157", "O -1.737 -2.384 -0.522", "H -0.206 -1.440 -0.726", "H -0.552 2.231 -0.801", "H 4.102 -0.366 -0.615", "H 3.886 2.043 -0.926", "H 3.224 1.030 1.196", "H 1.231 1.996 -4.323", "H 1.050 -0.457 -4.564", "H 3.172 0.562 -3.790", "H -2.313 -0.576 2.185", "H -0.597 -1.911 2.326", "H 0.663 -0.156 2.318", "H 0.923 -1.102 1.138", "H -1.717 0.849 2.103", "H -1.628 -2.909 2.973", "H -2.321 0.327 -1.191", "H -2.930 0.253 0.245", "H 0.217 2.332 2.686", "H 0.169 1.791 1.217", "H -1.700 -2.492 0.454", "H -2.363 -1.636 -0.645"], "saddle 2": ["O -1.436 0.730 -0.533", "Si -0.667 -0.415 -1.451", "O 0.557 -1.263 -0.718", "Ge -0.767 -0.286 -3.823", "Ge 1.548 1.557 -1.943", "F -1.877 -1.571 -1.259", "O -3.170 -0.186 1.379", "O -0.191 -3.173 1.023", "O -1.112 -1.361 2.817", "O 0.835 0.634 2.718", "O -0.151 2.544 0.993", "O 2.556 -0.437 0.933", "H -0.919 1.436 -0.062", "H 0.265 -2.030 -0.149", "H -1.160 1.145 -4.252", "H -1.780 -1.259 -4.492", "H 0.619 -0.582 -4.436", "H 1.681 2.518 -3.206", "H 3.012 0.935 -2.025", "H 1.905 2.676 -0.852", "H -3.548 0.593 1.812", "H -2.602 0.174 0.653", "H -0.520 -2.555 1.731", "H 0.581 -3.614 1.409", "H -0.422 -0.658 2.837", "H -1.879 -0.941 2.359", "H 1.276 0.899 3.539", "H 1.549 0.263 2.132", "H 0.621 2.761 0.438", "H 0.208 1.929 1.678", "H 1.877 -0.690 0.259", "H 3.110 0.225 0.493"], "intermediate 2": ["O -1.341 0.155 -1.410", "Si -0.561 -1.219 -1.845", "O 0.553 -1.722 -0.773", "Ge 0.456 -1.074 -3.987", "Ge 0.587 2.804 -1.173", "F -1.765 -2.314 -1.858", "O -2.591 0.590 1.071", "O 0.070 -2.288 1.711", "O -2.612 -1.921 2.073", "O 1.450 -0.016 2.503", "O -0.505 1.924 2.304", "O 2.642 -0.025 0.059", "H -0.791 1.008 -1.405", "H 0.316 -1.962 0.189", "H -0.574 -0.629 -5.043", "H 1.050 -2.430 -4.413", "H 1.590 -0.031 -3.937", "H 2.149 2.461 -1.021", "H 0.508 3.556 0.245", "H 0.840 4.140 -2.008", "H -1.863 1.074 1.534", "H -2.227 0.418 0.176", "H -0.895 -2.176 1.905", "H 0.520 -1.525 2.142", "H -2.905 -1.894 2.996", "H -2.663 -0.980 1.754", "H 2.094 0.019 3.226", "H 1.977 0.032 1.662", "H 0.217 1.260 2.412", "H -0.177 2.528 1.612", "H 1.968 -0.613 -0.348", "H 2.485 0.848 -0.352"], "saddle 3": ["O -1.282 1.700 -0.408", "Si -1.268 0.369 -1.374", "O -0.412 -0.838 -0.730", "Ge -0.620 0.854 -3.614", "Ge 0.594 -3.162 -2.511", "F -2.849 -0.036 -1.402", "O -1.150 -1.420 1.901", "O 2.010 -0.092 0.436", "O -2.152 1.180 2.281", "O 1.094 2.437 0.594", "O 0.352 1.939 3.278", "O 1.206 -0.721 3.043", "H -0.405 2.051 -0.088", "H -0.032 -1.768 -1.440", "H 0.847 1.331 -3.643", "H -1.496 1.962 -4.235", "H -0.728 -0.404 -4.499", "H -0.411 -3.806 -3.545", "H 1.141 -4.479 -1.832", "H 1.799 -2.855 -3.483", "H -1.608 -0.570 2.100", "H -0.885 -1.317 0.957", "H 1.890 -0.366 1.372", "H 1.192 -0.415 -0.008", "H -2.013 1.419 1.342", "H -1.326 1.496 2.718", "H 1.570 1.566 0.501", "H 1.649 3.103 0.162", "H 0.722 1.030 3.327", "H 0.666 2.270 2.410", "H 0.347 -1.096 2.710", "H 1.557 -1.360 3.681"], "the products' complex": ["O -0.812 2.142 -0.642", "Si -0.645 0.986 -1.711", "O 0.373 -0.238 -1.261", "Ge -2.672 -0.073 -2.385", "Ge -0.055 -3.677 -1.774", "F 0.015 1.600 -3.092", "O -0.688 -1.293 1.226", "O 2.571 0.485 0.129", "O -1.624 1.254 1.776", "O 1.362 2.931 0.591", "O 0.806 1.900 3.114", "O 1.656 -0.710 2.475", "H 0.519 2.702 0.081", "H -1.423 -3.118 -1.356", "H -2.457 -1.126 -3.495", "H -3.690 0.957 -2.928", "H -3.346 -0.793 -1.198", "H 0.393 -3.021 -3.091", "H -0.170 -5.200 -1.983", "H 0.982 -3.396 -0.674", "H -1.116 -0.433 1.468", "H -0.366 -1.134 0.315", "H 2.391 0.022 0.978", "H 1.217 0.008 -0.788", "H -0.869 1.513 2.348", "H -1.373 1.612 0.879", "H 2.299 1.416 0.299", "H 1.636 3.812 0.296", "H 1.173 0.995 3.014", "H 1.079 2.362 2.289", "H 0.807 -1.054 2.089", "H 2.026 -1.428 3.010"]}, "run_times": ["search by a learned potential (OrbMol-v2) plus a model of solvation (32 atoms): 663 s on 32 vCPUs (AMD EPYC).", "convergence of saddles, with the descents to their ends, by B3LYP-D4 in C-PCM water, in PySCF, 3 runs (32 atoms): 728 to 2,131 s each on 16 vCPUs (AMD EPYC).", "relaxation of the lowest candidates by B3LYP-D4 in C-PCM water, in PySCF, 4 runs (32 atoms): 579 to 985 s each on 16 vCPUs (AMD EPYC, Intel Xeon).", "vibrations by B3LYP-D4 in C-PCM water, in PySCF, 7 runs (32 atoms): 898 to 1,306 s each on 32 vCPUs (AMD EPYC, Intel Xeon).", "search by a learned potential (OrbMol-v2) plus a model of solvation, 2 runs (13 to 19 atoms): 92 to 645 s each on 16 vCPUs (AMD EPYC, Intel Xeon).", "relaxation of the lowest candidates by B3LYP-D4 in C-PCM water, in PySCF, 5 runs (2 to 19 atoms): 12 to 289 s each on 4 vCPUs (AMD EPYC, Intel Xeon).", "vibrations by B3LYP-D4 in C-PCM water, in PySCF, 2 runs (13 to 19 atoms): 135 to 385 s each on 16 vCPUs (AMD EPYC).", "search by a learned potential (OrbMol-v2) plus a model of solvation, 3 runs (2 to 10 atoms): 11 to 236 s each on 4 vCPUs (AMD EPYC).", "vibrations by B3LYP-D4 in C-PCM water, in PySCF, 3 runs (2 to 10 atoms): 7 to 152 s each on 4 vCPUs (AMD EPYC, Intel Xeon).", "def2-TZVPD single points in PySCF, in four functionals in SMD water, and in ωB97M-V also in C-PCM and a vacuum, 7 runs (32 atoms): 840 to 1,423 s each on 8 vCPUs (AMD EPYC, Intel Xeon).", "def2-TZVPD single points in PySCF, in four functionals in SMD water, and in ωB97M-V also in C-PCM and a vacuum, 5 runs (2 to 19 atoms): 11 to 246 s each on 4 vCPUs (AMD EPYC)."]}